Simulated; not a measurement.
{"formula": "Cu5Au5In2", "space_group": "C2/m", "property": "orbital make-up of the electronic states", "method": {"name": "r²SCAN, with Löwdin's projections of the states", "program": "our DFT code", "known_error": "In our tests on 61 crystals, our DFT code and VASP agreed within 0.05 eV on a centre and 1 point on a share nine times in ten, but another choice of orbitals often changes a share by 10 to 60% of itself, and typically moves a centre by 0.1 eV, or by 0.3 for an early metal's d and 0.7 for a metal's p."}, "notes": ["Our DFT code projects the states on free atoms' orbitals, made orthogonal by Löwdin's method, and our own script averages over energy, so counts and shares are approximate.", "A shell's centre is the mean energy of the middle 80% of its filled states, over all its element's atoms, and its marks are the means around their 10% and 90% points. Its count includes its share of the bonds, so a formally empty shell has one too.", "Energies are from the Fermi level, and states are counted down to −12 eV, or −17 for In 5s and In 5p. A shell may have gaps between its marks, so its centre is a mean and needn't be a level. Weight in a distant band can pull a mark far out, and the centre too.", "Densities of states are of both spins, and are converged to about 5%, except beside narrow peaks and in dips. Those at the Fermi level are averaged over about 0.1 eV, so beside a steep edge they take in its tail.", "These states are calculated without spin–orbit coupling, which would split Au 5d and In 5p."], "caution": "Some of these results are doubtful; see the notes after them.", "values": {"filled_shells": {"Cu 3d": {"electrons_per_atom": 9.8, "centre_eV": -2.67, "lower_mark_eV": -4.3, "upper_mark_eV": -1.9}, "Au 5d": {"electrons_per_atom": 9.7, "centre_eV": -5.02, "lower_mark_eV": -6.4, "upper_mark_eV": -2.9}, "In 5s": {"electrons_per_atom": 1.3, "centre_eV": -6.28, "lower_mark_eV": -9.4, "upper_mark_eV": -1.1}, "In 5p": {"electrons_per_atom": 2.5, "centre_eV": -4.18, "lower_mark_eV": -7.8, "upper_mark_eV": -0.6}}, "states_at_the_fermi_level_per_eV_per_atom": 0.28, "mean_states_per_eV_per_atom_in_ranges_from_the_fermi_level": {"−1.5 to 0 eV": 0.33, "−0.3 to 0 eV": 0.29, "0 to 0.3 eV": 0.27, "0 to 1.5 eV": 0.24}, "shares_at_the_fermi_level_percent": {"In 5p": 25, "Cu 3d": 15, "Au 5d": 12, "In 5s": 6, "the rest": 41}, "states_at_the_fermi_level_per_eV_per_atom_of_its_element": {"Cu 3d": 0.1, "Au 5d": 0.079, "In 5s": 0.1, "In 5p": 0.42}}, "structure": {"cell": {"a": 12.577, "b": 3.612, "c": 9.418, "beta": 118.02}, "sites": [["Cu", "2a", 0, 0, 0], ["Cu", "4i", 0.1773, 0, 0.5054], ["Cu", "4i", 0.2506, 0, 0.2807], ["Au", "2d", 0, 0.5, 0.5], ["Au", "4i", 0.3364, 0, 0.974], ["Au", "4i", 0.4112, 0, 0.7371], ["In", "4i", 0.0936, 0, 0.7591]], "relaxed_in": "r²SCAN", "starting_structure": "a calculated one from the Alexandria database"}, "ground_state": {"method": "r²SCAN", "program": "our DFT code", "energy_above_hull_meV_per_atom": 53, "magnetic_order": "none"}, "notes_on_the_results": {"notes": ["Within 1.5 eV of the Fermi level the density of states, per eV and atom and averaged over about 0.1 eV, is highest (0.46) at the lower end of that range. Within 1.5 eV of the Fermi level it is lowest (0.22) at +1.05 eV.", "The rest of the states lies in shells that aren't named, such as most elements' outer s, or in no orbital, as between the atoms. At the Fermi level it is so large that the named shells are a poor description. Most metals' empty p shells aren't projected on, so their neighbours' counts and shares take in part of that weight."]}, "run_times": {"this_property": ["Our DFT code, r²SCAN single point with density of states (12 atoms, 11×11×11 k-mesh, 20×20×20 k-mesh for the density of states): 4.8 min on 16 vCPUs (Intel Xeon)."]}}